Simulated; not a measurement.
{"formula": "Ba3Hf2S7", "space_group": "I4/mmm", "property": "Seebeck coefficient against doping and temperature", "of": {"carriers": "electrons"}, "method": {"name": "Boltzmann equation at a constant relaxation time, on r²SCAN's bands with spin–orbit coupling and without rVV10", "program": "The DFT code and BoltzTraP2 26.3.1", "known_error": "In our only tests with gaps over 1 eV in r²SCAN, on three oxides and TiCoSb, whose gaps reach 2.2 eV, it fell short of all 14 measured coefficients, typically by a third. Our checks add no k-points between the lines that a note describes, so a value can occasionally be off by several times what they show, above all where many bands cross near an edge, as in a supercell."}, "notes": ["Each mass is that of one parabolic band with as many electrons and the same conductivity or Seebeck coefficient. Those are of the electrons alone, and count the undoped crystal's own among them.", "While one sign of carrier conducts, the coefficient depends on how the relaxation time changes with energy, and not on its length. The second set of values has scattering in proportion to the density of states, which in doped crystals missed measurements by more, nearly always falling short, and sometimes had the wrong sign.", "The highest power factor is sought among the dopings of 10¹⁷ to 10²¹ per cm³ that give the coefficient the carriers' own sign, and leave the Fermi level within 0.5 eV of the gap.", "Doping only moves the Fermi level in the static crystal's bands, which is crude at 10²¹ per cm³. Phonon drag and polarons are left out, and whether the crystal can be so doped or so heated isn't calculated."], "caution": "Some of these results are doubtful; see the notes after them.", "structure": {"cell": {"a": 4.954, "c": 25.551}, "sites": [["Ba", "2a", 0, 0, 0], ["Ba", "4e", 0, 0, 0.1814], ["Hf", "4e", 0, 0, 0.4002], ["S", "2b", 0, 0, 0.5], ["S", "4e", 0, 0, 0.3024], ["S", "8g", 0, 0.5, 0.0958]], "relaxed_in": "r²SCAN+rVV10", "starting_structure": "a calculated one from the Alexandria database"}, "values": {"net_doping_per_cm3": [1e+18, 1e+19, 1e+20, 1e+21], "seebeck_coefficient_microvolt_per_K": {"300 K": [-419, -224, -78, null], "600 K": [-505, -309, -130, null], "900 K": [-532, -355, -166, null]}, "seebeck_coefficient_with_scattering_by_density_of_states_microvolt_per_K": {"300 K": [-393, -195, -50, null], "600 K": [-464, -268, -100, null], "900 K": [-507, -317, -137, null]}, "seebeck_coefficient_by_axis_microvolt_per_K": {"a": {"300 K": [-419, -224, -78, null], "600 K": [-505, -309, -130, null], "900 K": [-536, -355, -166, null]}, "c": {"300 K": [-328, -134, -14, null], "600 K": [-402, -216, -69, null], "900 K": [751, -377, -512, null]}}, "conductivity_over_relaxation_time_1e18_per_ohm_m_s": {"300 K": [0.098, 0.97, 9.0, null], "600 K": [0.092, 0.92, 8.7, null], "900 K": [0.095, 0.87, 8.4, null]}, "conductivity_over_relaxation_time_by_axis_1e18_per_ohm_m_s": {"a": {"300 K": [0.15, 1.5, 14, null], "600 K": [0.14, 1.4, 13, null], "900 K": [0.14, 1.3, 13, null]}, "c": {"300 K": [0.00022, 0.0017, 0.0045, null], "600 K": [9.8e-05, 0.00087, 0.0038, null], "900 K": [0.00079, 0.00086, 0.0072, null]}}, "undoped_seebeck_coefficient_microvolt_per_K": {"600 K": -670, "900 K": -472}, "undoped_seebeck_coefficient_with_scattering_by_density_of_states_microvolt_per_K": {"600 K": -877, "900 K": -603}, "undoped_seebeck_coefficient_by_axis_microvolt_per_K": {"a": {"600 K": -763, "900 K": -515}, "c": {"600 K": 1087, "900 K": 800}}, "undoped_conductivity_over_relaxation_time_1e18_per_ohm_m_s": {"600 K": 0.00056, "900 K": 0.028}, "undoped_conductivity_over_relaxation_time_by_axis_1e18_per_ohm_m_s": {"a": {"600 K": 0.0008, "900 K": 0.04}, "c": {"600 K": 8.4e-05, "900 K": 0.0027}}, "undoped_carriers_of_each_sign_per_cm3": {"600 K": 5200000000000000.0, "900 K": 2.8e+17}, "fermi_level_above_the_conduction_band_bottom_eV": {"300 K": [-0.07, 0.0, 0.12, null], "600 K": [-0.18, -0.06, 0.11, null], "900 K": [-0.31, -0.14, 0.08, null]}, "conductivity_mass_in_electron_masses": {"300 K": [0.29, 0.29, 0.31, null], "600 K": [0.31, 0.31, 0.32, null], "900 K": [0.32, 0.32, 0.34, null]}, "seebeck_mass_in_electron_masses": {"300 K": [0.56, 0.55, 0.58, null], "600 K": [0.55, 0.55, 0.54, null], "900 K": [0.53, 0.53, 0.51, null]}, "highest_power_factor_over_relaxation_time_1e10_W_per_m_K2_s": {"300 K": 5.8, "600 K": 15, "900 K": 23}, "doping_at_that_power_factor_per_cm3": {"300 K": 6e+19, "600 K": 8e+19, "900 K": 1e+20}, "seebeck_coefficient_at_that_power_factor_microvolt_per_K": {"300 K": -101, "600 K": -149, "900 K": -160}, "gap_of_these_bands_eV": 1.02}, "ground_state": {"method": "r²SCAN+rVV10", "program": "dft", "energy_above_hull_meV_per_atom": 5, "magnetic_order": "none"}, "notes_on_the_results": {"notes": ["The undoped crystal's own electrons and holes change the coefficient by 10 μV/K or more up to 10¹⁸ per cm³ at 900 K, and the second set's often at heavier doping and lower temperature too. Those values hang on the gap, and on giving electrons and holes the same relaxation time. r²SCAN usually makes a gap too narrow. HSE06 gives these bands a gap of 1.49 eV.", "The bands have a gap of 1.02 eV, against a gap of 1.03 eV without spin–orbit coupling.", "The sums count the calculated bands' states within 1.2 eV of the band edges, with BoltzTraP2's limit on the Fermi function's argument (fd._FD_XMAX) set to 60. For the second set, our script finds the mean squared velocity at each energy in bins of 0.005 meV, on up to eight randomly shifted k-meshes.", "BoltzTraP2 interpolated the bands from 454 k-points that symmetry leaves distinct, and misses further points near the edges by about 2 meV. The crystal's lattice planes lie up to 12.8 Å apart, so each k-point near a band edge was put on a line of 16 across the zone, at right angles to those planes. As a check, the sums were repeated with lines of half as many, and with a Fourier series that is smoother from one line to the next, each time with other random shifts. That changes the given tables of Seebeck coefficients and conductivities by 2% or less, with a coefficient's size taken as at least 86 μV/K and at most 500.", "The undoped values hang on the gap, and the coefficient above all on the assumption that electrons and holes have the same relaxation time. At 600 K they hold only for a perfect crystal, since a real one's defects can outnumber so few carriers. At 300 K so few carriers cross the gap that they aren't given.", "A null Seebeck coefficient at one doping is where the Fermi level would lie over 0.5 eV beyond the gap, which wasn't calculated.", "The values without an axis are for grains of all orientations side by side. It can conduct under 5% as well along c as it does at best, so the coefficient there is of little use, and a few carriers of the other sign can set it.", "The remaining notes are on the crystal's structure and ground state.", "At its size, the gap in r²SCAN+rVV10 is typically 20 to 40% too narrow, by our tests, and can be under half the real one."]}, "run_times": {"this_property": ["r²SCAN single point, 2 runs (12 atoms): 11 s (49 k-points) and 14 s (128 k-points) on 4 vCPUs (AMD EPYC).", "r²SCAN single point with band energies, 2 runs (12 atoms, 49 k-points): 11 s (bands at 14 k-points) and 22 s (bands at 49 k-points) on 4 vCPUs (AMD EPYC).", "r²SCAN+SOC single point with band energies, 4 runs (12 atoms, 49 k-points): from 8 s (bands at 17 k-points) to 28 s (bands at 21 k-points) on 16 vCPUs, summing to 77 s.", "r²SCAN+SOC single point with band energies, 2 runs (12 atoms, 49 k-points, bands at 154 k-points): 61 to 70 s each on 16 vCPUs (Intel Xeon).", "BoltzTraP2, band interpolation and Boltzmann transport, 3 runs (12 atoms, 11 bands): from 22 s (454 irreducible k-points) to 24 s (255 irreducible k-points) on 4 vCPUs (AMD EPYC), summing to 68 s.", "Together these used 64 vCPU-minutes."]}}